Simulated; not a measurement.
{"formula": "AgPt2F11", "space_group": "I4/mcm", "property": "magnetic ground state among collinear orders", "method": {"name": "r²SCAN", "program": "dft", "known_error": "On oxides and halides that come out as metals without a U in our tests, it told rightly whether a magnet has a net moment or is an antiferromagnet in 25 of 44, and gave moments to 32 of 38 that have no magnetic order. Its competing phases and elements may have used any of our builds. Put on one zero, their energies agreed within 0.13 meV per atom in nine of ten, but about one magnetic run in fifty ended in another state."}, "notes": ["The moments are spins alone, and a site's is that within a sphere whose radius is about 0.4 of its atom's shortest bond.", "A label such as F2 counts that element's sites, in the structure's order.", "The values with spin–orbit coupling rest on a further run, with no atom moved and the spins started along c. All the others leave it out.", "Without a U, r²SCAN can turn an insulating oxide or halide with moments into a metal.", "The magnetic orders were compared without spin–orbit coupling, which is strong on Pt, and can change which is lowest.", "r²SCAN can give a metal moments that are too large, or that the real one lacks, and can choose the wrong order."], "caution": "Some of these results are doubtful; see the notes after them.", "structure": {"cell": {"a": 8.946, "c": 10.196}, "sites": [["Ag", "4a", 0, 0, 0.25], ["Pt", "8h", 0.1603, 0.6603, 0], ["F", "4d", 0, 0.5, 0], ["F", "8h", 0.3069, 0.8069, 0], ["F", "32m", 0.0566, 0.232, 0.3678]], "relaxed_in": "r²SCAN", "starting_structure": "a calculated one from the Alexandria database"}, "values": {"magnetic_order": "ferromagnetic", "kind_of_order_is_decided_in_this_method": true, "net_moment_μB_per_formula_unit": 2.0, "magnetisation_T": 0.11, "site_moments_μB": {"Ag": 0.22, "Pt": 0.32, "F2": 0.03, "F3": 0.1}, "spin_polarisation_at_fermi_level_percent": -100, "whole_band_gap_of_the_insulating_spin_eV": 2.15, "with_spin_orbit": {"sizes_of_spin_moments_μB": {"Ag": 0.14, "Pt": 0.2}, "net_spin_moment_μB_per_formula_unit": 1.23}, "without_it_on_the_same_k_points": {"sizes_of_spin_moments_μB": {"Ag": 0.22, "Pt": 0.32}, "net_spin_moment_μB_per_formula_unit": 2.0}, "list_of_orders": [{"order": "parallel spins", "energy_meV_per_magnetic_atom": 0}, {"order": "spins opposed in none of the Pt–Pt pairs at 4.06 Å, all at 4.75 Å and all at 5.58 Å (no moment on Ag)", "energy_meV_per_magnetic_atom": 8.8}, {"order": "spins opposed in none of the Pt–Pt pairs at 4.06 Å, none at 4.75 Å and all at 5.58 Å (0.1 μB on Ag)", "energy_meV_per_magnetic_atom": 11.2}, {"order": "spins opposed in none of the Pt–Pt pairs at 4.06 Å, none at 4.75 Å and all at 5.58 Å (no moment on Ag)", "energy_meV_per_magnetic_atom": 11.5}]}, "ground_state": {"method": "r²SCAN", "program": "dft", "energy_above_hull_meV_per_atom": 59}, "notes_on_the_results": {"notes": ["By their coarse meshes of k-points, the list's energies can be several meV off.", "The polarisation is averaged over about 0.1 eV, and is negative since it favours the minority spin.", "The crystal's relaxation began in space group Ibam with 28 atoms in the primitive cell, and ended within 0.03 Å of the higher symmetry of space group I4/mcm.", "The pairs that F bridges at over 140° are Pt–F–Pt at 4.06 Å (180°); and Ag–F–Pt at 4.22 Å (151°).", "This is the lowest state found from 12 collinear starts. The list's distances and energies, per Ag or Pt atom, are from rougher runs with fewer k-points, on the structure relaxed from parallel spins. With the two compared states relaxed and with the full k-points, the best other state lies 7.0 meV per Ag or Pt atom higher. The list leaves out further states, from +12.1 up.", "The ground state's Fermi level lies about 0.2 eV below a gap of about 1.7 eV, with 4 holes between them for every 28 atoms. It is a half-metal, with its gap in the majority spin."]}}